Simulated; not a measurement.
{"material": "amorphous Al₆₁Sr₃₉ oxide", "family": "silicate glasses and oxynitrides", "design": {"base": "Al", "second": "Sr", "second_percent": 39, "third": null, "third_percent": 0, "fourth": null, "fourth_percent": 0, "nitrogen": 0}, "nominal_atomic_percent": {"Al": 26.46, "O": 56.62, "Sr": 16.92}, "method": "The learned potential PET-MAD-S 1.6 cooled 6 melts of about 98 atoms (starting temperature 3600 to 4000 K) at 78 to 88 K/ps, with its pressure corrected to DFT's, to 45% of their starting temperature, and then to 300 K in a few ps. r²SCAN+rVV10 then relaxed each glass's atoms and volume at 0 K. Springs kept the hot anions from pairing. So fast a quench leaves more disorder than a real glass has, and the composition may really crystallise or unmix. VASP then calculated the cells in r²SCAN+rVV10 at one k-point, without spin. A cell counts as relaxed if no force is over 0.15 eV/Å. A learned potential proposes how the ions follow a strain or a field, and directions in which it slides are pinned. That can leave one cell's modulus a fifth too high. The moduli are Voigt's averages, an upper bound. Neighbours are counted within 1.32 times the cation's usual distance to its three nearest anions, and their means are over the cations. The mean bond length averages each kind of bond's median. The formation energy is from the elements' crystals and molecules, whose runs had their own cutoff and k-meshes, with no correction. The electrons' responses are plain r²SCAN's. The spectrum is of independent electrons on a finer mesh, with the empty bands raised by HSE06's shift. Tauc's line is fitted where α is 30,000 to 200,000 per cm, and no gap is given where it ends well below the cells' lowest transitions. The index is at 633 nm, from ε∞ in a finite field, with that spectrum's dispersion.", "check_against_measurements": {"summary": "Against measurements on dense films and bulk glasses of oxides and oxynitrides, this method's mean error, and its root-mean-square error in a change, were: density 1% low and 5% (45 cases); Young's modulus 18% low and 21% (29 cases); index 1% high and 3% (34 cases); dielectric constant κ 3% low and 37% (76 cases); Tauc gap 13% low and 23% (31 cases, and 1 with no value). Over amorphous materials of all sorts, they were 1% high and 2% for 50 bond lengths, and 1% high and 13% for 53 coordination numbers. No formation energy or thermal conductivity was compared.", "properties": {"density": {"bar": "met", "least_change_taken_as_resolved": "12%"}, "Young's modulus": {"bar": "missed, with an error in a change of 21% (23% among films), against a bar of 11% and 64% for predicting no change", "least_change_taken_as_resolved": "26%"}, "refractive index": {"bar": "missed, with an error in a change of 4.1% among films, against a bar of 3.5% and 19% for predicting no change", "least_change_taken_as_resolved": "7%"}, "dielectric constant κ": {"bar": "missed, with an error in a change of 37% (45% among films), against a bar of 15% and 90% for predicting no change", "least_change_taken_as_resolved": "45%"}, "Tauc gap": {"bar": "missed, with an error in a change of 23%, against a bar of 9% and 39% for predicting no change", "least_change_taken_as_resolved": "26%"}, "mean bond length": {"bar": "missed, with an error in a change of 2.7% among films, against a bar of 2% and 22% for predicting no change", "least_change_taken_as_resolved": "4%"}, "mean coordination number": {"bar": "missed, with an error in a change of 13% (15% among films), against a bar of 10% and 69% for predicting no change", "least_change_taken_as_resolved": "17%"}}}, "density_g_per_cm3": {"mean": 3.603, "standard_error": 0.026, "cells": 6}, "youngs_modulus_gpa": {"mean": 86.338, "standard_error": 5.373, "cells": 6}, "refractive_index": {"mean": 1.684, "standard_error": 0.002, "cells": 4}, "static_dielectric_constant": {"mean": 10.258, "standard_error": 0.127, "cells": 4}, "tauc_gap_ev": {"mean": 5.241, "standard_error": 0.084, "cells": 4}, "mean_coordination": {"mean": 5.09, "standard_error": 0.057, "cells": 6}, "mean_bond_length_angstrom": {"mean": 2.192, "standard_error": 0.011, "cells": 6}, "formation_energy_ev_per_atom": {"mean": -3.256, "standard_error": 0.006, "cells": 6}, "reuss_lower_bound_on_youngs_modulus_gpa": 78.419, "neighbours": {"Al": {"O": {"number": 4.064, "median_distance_angstrom": 1.764}}, "O": {"Al": {"number": 1.898, "median_distance_angstrom": 1.764}, "Sr": {"number": 2.003, "median_distance_angstrom": 2.597}}, "Sr": {"O": {"number": 6.69, "median_distance_angstrom": 2.597}}}, "spectrum": {"note": "Near and below the gap it includes the defect states that so fast a quench leaves.", "photon_energy_ev": [4.2, 4.7, 5.2, 5.7, 6.2, 6.7, 7.2, 7.7, 8.2], "epsilon_2": [0.0, 0.007, 0.041, 0.122, 0.256, 0.463, 0.772, 1.203, 1.662]}, "notes_on_the_results": {"remarks": ["HSE06's highest filled and lowest empty levels at Γ, which may be a defect's, lie 4.96, 4.73, 4.32, 4.84 eV apart in the cells. It puts the six levels on each side of the gap 1.08 eV further apart, on average, than r²SCAN does.", "Tauc's line is fitted to the cells' mean r²SCAN spectrum of independent electrons, raised by that much, where α is 30,000 to 200,000 cm⁻¹. α first reaches 10,000 cm⁻¹ at 5.45 eV and 100,000 cm⁻¹ at 6.90 eV.", "The cells' own indices are 1.684, 1.688, 1.682, 1.680, and those cells' mean density is 3.605 g/cm³."]}, "run_times": ["melt and quench on the learned potential PET-MAD-S 1.6 (with VASP's single points, to correct its pressure), 6 runs (97 to 99 atoms): 4,377 to 9,338 s each on 4 vCPUs (AMD EPYC, Intel Xeon).", "r²SCAN+rVV10 relaxation in VASP, 6 runs (97 to 99 atoms): 189 to 1,262 s each on 16 vCPUs (AMD EPYC, Intel Xeon).", "r²SCAN response to a field in VASP, 4 runs (97 to 99 atoms): 891 to 1,604 s each on 16 vCPUs (AMD EPYC, Intel Xeon).", "r²SCAN+rVV10 force constants in VASP, 4 runs (97 to 99 atoms): 575 to 1,040 s each on 16 vCPUs (AMD EPYC, Intel Xeon).", "r²SCAN+rVV10 elastic constants in VASP, 6 runs (97 to 99 atoms): 703 to 1,430 s each on 16 vCPUs (AMD EPYC).", "HSE06 levels in VASP, 4 runs (97 to 99 atoms): 146 to 243 s each on 16 vCPUs (AMD EPYC, Intel Xeon).", "r²SCAN optical spectrum in VASP, 4 runs (97 to 99 atoms): 441 to 863 s each on 16 vCPUs (AMD EPYC, Intel Xeon)."]}